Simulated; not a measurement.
{"formula": "Ba2Sr4As3O2", "space_group": "I4/mmm", "property": "relaxed structure and formation energy", "method": {"name": "r²SCAN+rVV10", "program": "dft", "known_error": "On compounds with a large volume per atom in our tests, it missed measured formation enthalpies by 0.06 eV per atom and volumes by 1.7% on average. Its competing phases and elements may have used any of our builds. Put on one zero, their energies agreed within 0.13 meV per atom in nine of ten, but about one magnetic run in fifty ended in another state."}, "notes": ["A learned potential took the relaxation's first steps, and DFT finished it. No distortion of lower symmetry was looked for, except any that an order of spins or orbitals brings, so the crystal may be unstable against one.", "The hull is built from a list of measured and predicted phases of these elements, in the same method. Most of those were relaxed by a learned potential and then loosely by DFT, which in a few left the potential's cell as it was.", "The states at the Fermi level are averaged over about 0.1 eV.", "A label such as As1 counts that element's sites, in the structure's order.", "The formation energy is relative to bcc Ba, fcc Sr (ferromagnetic in r²SCAN+rVV10, unlike the real metal; the moments lower that metal by about 8 meV per Sr atom), grey As and O₂ molecules.", "Our list of phases has no other structure of this formula, so none was compared."], "values": {"formation_energy_eV_per_atom": -1.924, "energy_above_hull_meV_per_atom": 83, "cohesive_energy_eV_per_atom": 4.39, "band_gap_eV": 0.0, "states_at_fermi_level_per_eV_per_atom": 0.48, "unenhanced_sommerfeld_coefficient_mJ_per_K2_per_mol_of_atoms": 1.12, "density_g_per_cm3": 4.73, "volume_Å3_per_atom": 28.12, "magnetic_order": "none", "dimensions_of_bonding": 3, "is_polar": false, "nearest_neighbours_Å": {"Sr–O": 2.5, "Ba–O": 2.51, "Sr–As": 3.2}, "neighbours": {"Ba": "1 O at 2.51 Å and 5 As (1 at 3.45 and 4 at 3.56 Å) [BaOAs₅ octahedron, uneven bonds, angles 79 to 101°]", "Sr": "2 O at 2.50 Å (160° apart) and 4 As (2 at 3.20 and 2 at 3.33 Å) [SrO₂As₄ octahedron, angles 82 to 101°]", "As1": "8 Sr at 3.20 Å", "As2": "4 Sr at 3.33 Å and 5 Ba (1 at 3.45 and 4 at 3.56 Å)", "O": "4 Sr at 2.50 Å and 1 Ba at 2.51 Å"}, "shortest_distances_of_other_pairs_Å": {"Sr–Sr": 3.49, "Ba–Sr": 3.84}, "lowest_mixture_of_other_formulas": [{"formula": "Ba2Sr2As2O", "space_group": "I4/mmm", "share_of_atoms": 0.636, "formation_energy_eV_per_atom": -1.913, "structure_is_from": "Alexandria"}, {"formula": "SrAs", "space_group": "P-62m", "share_of_atoms": 0.182, "formation_energy_eV_per_atom": -1.297, "structure_is_from": "the Materials Project"}, {"formula": "SrO", "space_group": "Fm-3m", "share_of_atoms": 0.182, "formation_energy_eV_per_atom": -3.043, "structure_is_from": "the Materials Project"}], "energy_above_that_mixture_meV_per_atom": 83}, "structure": {"cell": {"a": 4.934, "c": 25.419}, "sites": [["Ba", "4e", 0, 0, 0.304], ["Sr", "8g", 0, 0.5, 0.0801], ["As", "2a", 0, 0, 0], ["As", "4e", 0, 0, 0.1681], ["O", "4e", 0, 0, 0.4029]], "relaxed_in": "r²SCAN+rVV10", "before_relaxation": {"source": "a calculated one from the Alexandria database", "space_group": "I4/mmm", "cell": {"a": 4.982, "c": 25.849}, "sites": [["Ba", "4e", 0, 0, 0.3044], ["Sr", "8g", 0, 0.5, 0.0796], ["As", "2a", 0, 0, 0], ["As", "4e", 0, 0, 0.1683], ["O", "4e", 0, 0, 0.4036]]}}, "notes_on_the_results": {"notes": ["Through its 5 As and 1 O, Ba shares faces with 4 Sr, edges with 8 Ba, and corners with 4 Ba (Ba–As–Ba 157°) and 12 Sr. Through its 4 As and 2 O, Sr shares faces with 2 Ba and 4 Sr, edges with 3 Sr, and corners with 6 Ba and 8 Sr (Sr–O/As–Sr 114 to 180°).", "No lower state came from starting with parallel or opposed spins."]}, "run_times": {"relaxation_and_ground_state": ["The learned potential PET-MAD, first guess at the structure, which DFT may not use (11 atoms): 11 s on 4 vCPUs (AMD EPYC).", "r²SCAN+rVV10 single point, 6 runs (11 atoms): from 15 s (144 k-points, light settings) to 29 s (144 k-points, spin-polarised, light settings) on 4 vCPUs, summing to 2.1 min.", "r²SCAN+rVV10 single point, 4 runs (22 atoms, 72 k-points, spin-polarised, light settings): 15 to 20 s each on 16 vCPUs (AMD EPYC), summing to 69 s.", "r²SCAN+rVV10 relaxation (11 atoms, 128 k-points, 7 steps): 14 s on 16 vCPUs (AMD EPYC).", "r²SCAN+rVV10 single point with band energies (11 atoms, 144 k-points, bands at 91 k-points): 10 s on 16 vCPUs (AMD EPYC).", "Together these used 34 vCPU-minutes."]}}